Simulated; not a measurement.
{"formula": "Pb2YSbO6", "space_group": "Fm-3m", "property": "spin–orbit splittings at the band edges", "method": {"name": "r²SCAN with spin–orbit coupling", "program": "dft", "known_error": "In our tests on 11 semiconductors with no atom heavier than tellurium, r²SCAN's split-off energies were typically 5% under the measured ones (in Carrier and Wei, arXiv:cond-mat/0403409), while its gaps are usually too narrow, and its spin splittings have had only one test against measurement (Sakano et al., arXiv:1205.3005)."}, "notes": ["The bands, and so the gap, were made self-consistent with spin–orbit coupling, with no atom moved.", "The crystal has an inversion, which with time reversal keeps every level twofold, so no band's spins are split.", "The remaining notes are on the crystal's structure and ground state.", "The gap in r²SCAN is typically 20 to 30% too narrow, by our tests.", "With spin–orbit coupling a gap in r²SCAN is usually too narrow, so it needn't be nearer the real one than the gap without."], "structure": {"cell": {"a": 8.333}, "sites": [["Pb", "8c", 0.25, 0.25, 0.25], ["Y", "4a", 0, 0, 0], ["Sb", "4b", 0.5, 0.5, 0.5], ["O", "24e", 0.2637, 0, 0]], "relaxed_in": "r²SCAN", "starting_structure": "a calculated one from the Materials Cloud three-dimensional crystals database, as copied in the data set Massive Atomic Diversity"}, "values": {"r²SCAN_gap_without_the_coupling_eV": 2.92, "r²SCAN_gap_with_the_coupling_eV": 2.55, "valence_top_at": "X", "conduction_bottom_at": "X", "valence_spin_splitting_meV": 0, "valence_spin_splitting_coefficient_α_eV_Å": 0, "conduction_spin_splitting_meV": 0, "conduction_spin_splitting_coefficient_α_eV_Å": 0}, "ground_state": {"method": "r²SCAN", "program": "dft", "energy_above_hull_meV_per_atom": 66, "magnetic_order": "none"}, "notes_on_the_results": {"notes": ["Without the coupling, neither edge is a threefold level that lies clear of the other bands, so no split-off energy is given.", "The remaining notes are on the crystal's structure and ground state.", "Another structure of this formula, a measured one (COD 4338415) in space group C2/c, lies 54 meV per atom below the crystal."]}, "run_times": {"this_property": ["r²SCAN+SOC single point with band energies (10 atoms, 4×4×4 k-mesh, with a search for the band edges over many further k-points): 6 s on 16 vCPUs (AMD EPYC)."]}}